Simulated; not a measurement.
{"formula": "SrHfSi3O9", "space_group": "P-6c2", "property": "point defect", "of": {"defect": "Si on Hf's site"}, "method": {"name": "DD-RSH-CAM supercell at one k-point, with the atoms held where r²SCAN left them after a search in PBEsol, and corrected for its size", "program": "VASP 6.6.1, with our DFT code for the band gap and the permittivities, and pydefect 0.10.1 for the correction"}, "notes": ["VASP then ran DD-RSH-CAM on four of the defect's structures and on the perfect cell, with the atoms held. Those are the states that were stable in r²SCAN or might become so, and the hybrid hasn't tested any other charge. The valence-band top is the perfect cell's highest level, moved by r²SCAN's step from its k-point to the true top, and the gap of 8.9 eV is DD-RSH-CAM's by our DFT code. These values leave out spin–orbit coupling, which hardly changes the ground state's gap. DD-RSH-CAM's share of exact exchange falls from 100% at short range to 36% at long range, which is the inverse of the crystal's electronic permittivity, and is half way between at 0.3 Å. Where a band edge is made of d levels whose shell isn't full, DD-RSH-CAM's gap can be far too wide: by 1 to 3 eV in the monoxides from MnO to NiO (Liu et al., 2020, J. Phys.: Condens. Matter 32, 015502). In our tests it is 0.7 eV too wide in TiO₂, whose shell is empty, and in LiCoO₂, whose cobalt has no moment, it is 6.5 eV where HSE06 gives 4.2.", "An electron that might trap itself beside it wasn't sought. Only the nearest neighbours are listed, so longer bonds may be left out.", "The remaining notes are on the crystal's structure and ground state.", "The gap in r²SCAN is typically 20 to 30% too narrow, by our tests."], "caution": "Some of these results are doubtful; see the notes after them.", "structure": {"cell": {"a": 6.622, "c": 10.036}, "sites": [["Sr", "2a", 0, 0, 0], ["Hf", "2c", "1/3", "2/3", 0], ["Si", "6k", 0.4333, 0.052, 0.25], ["O", "6k", 0.419, 0.2912, 0.25], ["O", "12l", 0.0877, 0.394, 0.1157]], "relaxed_in": "r²SCAN", "starting_structure": "a guess, made by putting other elements into another crystal's structure, and relaxing or resizing it with learned potentials"}, "values": {"host_band_gap_eV": 8.94, "stable_charges": null, "transition_levels": [{"charges": "+1/0", "above_valence_band_eV": null, "below_conduction_band_eV": null}, {"charges": "0/-2", "above_valence_band_eV": null, "below_conduction_band_eV": null}]}, "ground_state": {"method": "r²SCAN", "program": "our DFT code", "energy_above_hull_meV_per_atom": 2, "magnetic_order": "none"}, "notes_on_the_results": {"notes": ["Charges from +2 to −2 were calculated, in a supercell of 84 atoms whose images lie 10.0 Å apart. There, at one mean-value k-point, away from Γ, VASP relaxed 14 defect structures with PBEsol, and then, with r²SCAN, the best at each charge that the defect held. A relaxation stops, often at its first step in the second functional, once it is predicted to gain under 4 meV more in the first or 8 meV in the second, and that gain is counted. One that runs out of steps may have up to 50 meV left. The size correction (after Kumagai and Oba) uses a static permittivity of 8.3.", "As the Fermi level rises through the gap, the defect's charge seems to go from +1 to 0, then −2. (+1/0) isn't settled, and came out 2.20 eV above the valence-band top and 6.74 eV below the conduction-band bottom. (0/−2) isn't settled: at a charge of −1, its hole might trap itself in so polar a crystal, and no distortion that would trap it was calculated. Whatever that state's energy, the charges 0 and −2 cross 8.48 eV above the valence-band top and 0.46 eV below the conduction-band bottom. The charge of 0 may not be stable at all, since the state at a charge of −1 may lie lower.", "Counting from the valence-band top, the study from r²SCAN's energies, in HSE06's gap of 6.5 eV, has (+1/0) at 1.19 eV. That puts (+1/0) 5.36 eV below HSE06's conduction-band bottom. That study's energy at a charge of +1 isn't plain r²SCAN's, whose self-interaction tends to spread a carrier. The trapped hole's energy is taken from its orbital, as calculated in the same structure without that carrier.", "At a charge of 0, it has 6 O at 1.82 Å, where Hf had 6 O at 2.08 Å. At a charge of +1, with one unpaired electron and 84% of the atoms' spin on one O, it has 6 O at 1.73 to 2.06 Å, where Hf had 6 O at 2.08 Å. At a charge of −2, it has 3 O at 1.86 Å, where Hf had 6 O at 2.08 Å (of which 3 O are now 2.67 to 2.79 Å away), and 3 O atoms have moved 0.6 to 0.7 Å away from the defect's site.", "At a charge of +1, DD-RSH-CAM leaves a force of 1.2 eV/Å, net of any in the perfect cell, on an atom, so that state might gain up to some tenths of an eV by relaxing. With self-interaction taken out, the study in r²SCAN traps a hole 1.19 eV from the valence-band top, at a charge of +1. Methods can differ by half an eV or more on such a carrier, even on one structure."], "on_the_method": {"known_error": "This sort of defect wasn't checked systematically, but donors' levels deeper than 0.1 eV were 0.4 eV from measured ones on average, and anion vacancies' 0.2 eV."}}, "run_times": {"this_property": ["Our DFT code, r²SCAN DFPT permittivity and Born charges with their ground state (28 atoms, 48 k-points, further k-points of its own for the field's response): 28 s on 16 vCPUs (Intel Xeon).", "Our DFT code, RPA@r²SCAN dielectric matrix at one q-point with its ground state (28 atoms, 4 k-points, 1,590 empty bands, 150 eV screening cutoff): 61 s on 16 vCPUs (Intel Xeon).", "Our DFT code, DD-RSH-CAM single point (28 atoms, 18 k-points): 58 s on 16 vCPUs (Intel Xeon).", "Our DFT code, DD-RSH-CAM's screened stand-in single point with band energies (28 atoms, 18 k-points, bands at 1 k-point): 87 s on 16 vCPUs (AMD EPYC).", "Our DFT code, r²SCAN single point (28 atoms, 48 k-points): 16 s on 4 vCPUs (Intel Xeon).", "Our DFT code, HSE06 single point with band energies (28 atoms, 18 k-points, bands at 1 k-point): 89 s on 16 vCPUs (Intel Xeon).", "Our DFT code, r²SCAN single point with band energies (28 atoms, 75 k-points, bands at 4 k-points): 23 s on 4 vCPUs (Intel Xeon).", "Our DFT code, r²SCAN DFPT Γ-point phonons, permittivity and Born charges with their ground state (28 atoms, 48 k-points, further k-points of its own for the field's response): 80 s on 16 vCPUs (AMD EPYC).", "pydefect, finite-size charge corrections, 22 runs: 2 to 6 s each on 4 vCPUs, summing to 63 s.", "Its runs, timed or not, include those on the perfect crystal, and the semilocal search for the defect's structures."]}}